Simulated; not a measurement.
{"formula": "Ca2Pt6SnB", "space_group": "R-3m", "property": "relaxed structure and formation energy", "method": {"name": "r²SCAN", "program": "our DFT code", "known_error": "On alloys and other crystals with few anions or none in our tests, it missed measured formation enthalpies by 0.05 eV per atom and volumes by 1.5% on average. Its competing phases and elements may have used any of our builds. Put on one zero, their energies agreed within 0.13 meV per atom in nine of ten, but about one magnetic run in fifty ended in another state."}, "notes": ["A learned potential took the relaxation's first steps, and DFT finished it. No distortion of lower symmetry was looked for, except any that an order of spins or orbitals brings, so the crystal may be unstable against one.", "The values with spin–orbit coupling rest on a further run, with no atom moved. All the others leave it out. In our tests on six compounds, our DFT code and VASP differed by 0.01 eV per atom on average in the coupling's effect on the formation energy.", "The hull is built from a list of measured and predicted phases of these elements, in the same method. Most of those were relaxed by a learned potential and then loosely by DFT, which in a few left the potential's cell as it was.", "In our tests the cohesive energies of 22 transition metals missed by 0.4 eV per atom on average, and a compound carries its elements' errors in proportion.", "The states at the Fermi level are averaged over about 0.1 eV.", "Our list of phases has no other structure of this formula, so none was compared.", "r²SCAN puts grey tin, the reference for Sn, about 0.1 eV per atom too far below white tin, the metal (against the real difference in Mehl et al., arXiv:2010.07168). So a metal's formation energy can be about 0.1 eV too high for each Sn atom, as our fit to measured intermetallics also finds, with a wide scatter. That changes its energy above the hull only where elemental Sn is a competing phase."], "structure": {"cell": {"a": 5.699, "c": 19.846}, "sites": [["Ca", "6c", 0, 0, 0.2811], ["Pt", "18h", 0.1601, 0.8399, 0.1066], ["Sn", "3a", 0, 0, 0], ["B", "3b", 0, 0, 0.5]], "relaxed_in": "r²SCAN", "before_relaxation": {"source": "a calculated one from the Alexandria database", "space_group": "R-3m", "cell": {"a": 5.748, "c": 20.051}, "sites": [["Ca", "6c", 0, 0, 0.2806], ["Pt", "18h", 0.1603, 0.8397, 0.1067], ["Sn", "3a", 0, 0, 0], ["B", "3b", 0, 0, 0.5]]}}, "values": {"formation_energy_eV_per_atom": -0.765, "energy_above_hull_meV_per_atom": 76, "cohesive_energy_eV_per_atom": 5.54, "band_gap_eV": 0.0, "states_at_fermi_level_per_eV_per_atom": 0.22, "unenhanced_sommerfeld_coefficient_mJ_per_K2_per_mol_of_atoms": 0.51, "density_g_per_cm3": 12.32, "volume_Å3_per_atom": 18.61, "magnetic_order": "none", "formation_energy_with_spin_orbit_eV_per_atom": -0.724, "band_gap_with_spin_orbit_eV": 0.0, "states_at_fermi_level_with_spin_orbit_per_eV_per_atom": 0.23, "dimensions_of_bonding": 3, "is_polar": false, "nearest_neighbours_Å": {"Pt–B": 2.08, "Pt–Sn": 2.64, "Ca–Pt": 3.05}, "neighbours": {"Ca": "12 Pt (6 at 3.05, 3 at 3.59 and 3 at 3.81 Å), 3 Sn at 3.45 Å and 3 Ca at 3.89 Å", "Pt": "1 B at 2.08 Å, 1 Sn at 2.64 Å, 6 Pt (2 at 2.74, 2 at 2.93 and 2 at 2.96 Å) and 3 Ca (2 at 3.05 and 1 at 3.59 Å)", "Sn": "6 Pt at 2.64 Å and 6 Ca at 3.45 Å [distorted icosahedron]", "B": "6 Pt at 2.08 Å [BPt₆ octahedron]"}, "lowest_mixture_of_other_formulas": [{"formula": "Ca3Pt7B2", "space_group": "R-3m", "share_of_atoms": 0.4, "formation_energy_eV_per_atom": -0.917, "structure_is_by_analogy": true}, {"formula": "CaPt2", "space_group": "Fd-3m", "share_of_atoms": 0.25, "formation_energy_eV_per_atom": -1.024, "structure_is_from": "the Materials Project"}, {"formula": "PtSn", "space_group": "P6_3/mmc", "share_of_atoms": 0.2, "formation_energy_eV_per_atom": -0.607, "structure_is_from": "the Materials Project"}, {"formula": "CaPt6B2", "space_group": "P6/mmm", "share_of_atoms": 0.15, "formation_energy_eV_per_atom": -0.641, "structure_is_by_analogy": true}], "energy_above_that_mixture_meV_per_atom": 76}, "notes_on_the_results": {"notes": ["The formation energy is relative to fcc Ca, fcc Pt, grey Sn and α-rhombohedral B.", "No lower state came from starting with parallel spins."]}, "run_times": {"relaxation_and_ground_state": ["The learned potential PET-MAD, first guess at the structure, which DFT may not use (10 atoms): 10 s on 4 vCPUs (AMD EPYC).", "Our DFT code, r²SCAN single point, 5 runs (10 atoms): from 12 s (196 k-points, light settings) to 32 s (675 k-points) on 4 vCPUs (Intel Xeon), summing to 1.7 min.", "Our DFT code, r²SCAN relaxation (10 atoms, 245 k-points, 4 steps): 12 s on 16 vCPUs (Intel Xeon).", "Our DFT code, r²SCAN single point with band energies (10 atoms, 245 k-points, bands at 154 k-points): 20 s on 16 vCPUs (Intel Xeon).", "Our DFT code, r²SCAN single point with density of states (10 atoms, 100 k-points, 800-point k-mesh for the density of states): 33 s on 4 vCPUs (Intel Xeon).", "Our DFT code, r²SCAN+SOC single point with density of states (10 atoms, 100 k-points, 800-point k-mesh for the density of states): 34 s on 16 vCPUs (Intel Xeon).", "Together these used 27 vCPU-minutes."]}}